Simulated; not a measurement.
{"formula": "SrBe3O4", "space_group": "P-62c", "property": "point defect", "of": {"defect": "interstitial H"}, "method": {"name": "r²SCAN supercell at one k-point, searched from several starting structures in PBEsol, corrected for its size, and set against HSE06's band edges", "program": "VASP 6.6.1, with our DFT code for the band edges and the permittivity, and pydefect 0.10.1 for the correction", "known_error": "Hydrogen's levels were 0.07 eV from measured ones on average in eight semiconductors, though in wide gaps it came out deep where a shallow state is also seen; formation energies were 0.5 eV off for Schottky and Frenkel pairs, nearly all in halides, and a like calculation of neutral oxygen vacancies was 0.8 eV off."}, "notes": ["Charges from +1 to −1 were calculated, in a supercell of 112 atoms whose images lie 10.0 Å apart. There, at one mean-value k-point, away from Γ, VASP relaxed eleven defect structures with PBEsol, and then, with r²SCAN, the best at each charge that the defect held. A relaxation stops, often at its first step in the second functional, once it is predicted to gain under 4 meV more in the first or 8 meV in the second, and that gain is counted. One that runs out of steps may have up to 50 meV left. The size correction (after Kumagai and Oba) uses a static permittivity of 8.0 to 8.8 by axis.", "Only its likeliest places were calculated, so a lower one may have been missed. Only the nearest neighbours are listed, so longer bonds may be left out. HSE06 often makes so wide a gap too narrow, by a few tenths of an eV or, in the widest, by over 2 eV, so levels may lie further from one edge or both than is given, and one just inside the true gap may be missed. The edges' error also passes into the formation energies of charged states, and of those with a shallow or localised carrier.", "The remaining notes are on the crystal's structure and ground state.", "The gap in r²SCAN is typically 20 to 30% too narrow, by our tests."], "values": {"host_band_gap_eV": 5.72, "stable_charges": [1, -1], "transition_levels": [{"charges": "+1/-1", "above_valence_band_eV": 3.11, "below_conduction_band_eV": 2.61}], "formation_energy_with_fermi_level_at_valence_band_top_eV": {"+1": -1.45, "-1": 4.77}, "formation_energy_with_fermi_level_in_mid_gap_eV": 1.41, "growth_for_these_energies": {"favours_the_defect": "most", "chemical_potentials_from_elements_at_0_K_eV": {"H": -0.71}, "in_equilibrium_with": ["H₂ gas at 1000 K and 1 bar"]}}, "structure": {"cell": {"a": 4.587, "c": 8.917}, "sites": [["Sr", "2c", "1/3", "2/3", 0.25], ["Be", "2a", 0, 0, 0], ["Be", "4f", "1/3", "2/3", 0.5711], ["O", "2d", "2/3", "1/3", 0.25], ["O", "6g", 0.3344, 0, 0]], "relaxed_in": "r²SCAN", "starting_structure": "a measured one from the Crystallography Open Database"}, "ground_state": {"method": "r²SCAN", "program": "our DFT code", "energy_above_hull_meV_per_atom": 0, "magnetic_order": "none"}, "notes_on_the_results": {"notes": ["Aligned by the mean electrostatic potential, HSE06's valence-band top lies 0.81 eV below r²SCAN's, and its conduction-band bottom 0.27 eV above r²SCAN's, whose gap is 4.65 eV with the supercell's settings. Unless it is said below, a deep level stays put while those edges move, so its depth changes by that edge's shift.", "The level (+1/−1) takes more than one electron at once (negative U), and there the charge 0 lies 1.19 eV higher.", "At a charge of +1, it has 1 O at 0.97 Å. At a charge of −1, it has 2 Be at 1.71 to 2.23 Å and 3 Sr at 2.53 Å.", "With the Fermi level at the valence-band top, the formation energy is 2.85 eV at a charge of 0. By these runs that charge is never stable.", "H₂ is taken as no richer than at 1000 K and 1 bar, and all else is at 0 K. Steam and hydrogen's other gaseous compounds are counted only as solids at 0 K, so in a crystal that hydrogen reduces easily the true formation energy is higher. With the Fermi level less than 1.45 eV above the valence-band top, or less than 0.95 eV below the conduction-band bottom, its energy is below zero, so it would form until it had pushed the Fermi level back."]}, "run_times": {"this_property": ["Our DFT code, r²SCAN single point (16 atoms, 75 k-points): 10 s on 4 vCPUs (AMD EPYC).", "Our DFT code, HSE06 single point with band energies (16 atoms, 48 k-points, bands at 1 k-point): 12 s on 16 vCPUs (AMD EPYC).", "Our DFT code, r²SCAN single point with band energies (16 atoms, 196 k-points, bands at 4 k-points): 14 s on 4 vCPUs (Intel Xeon).", "Our DFT code, r²SCAN DFPT Γ-point phonons, permittivity and Born charges with their ground state (16 atoms, 75 k-points, further k-points of its own for the field's response): 21 s on 16 vCPUs (AMD EPYC).", "pydefect, finite-size charge corrections, 11 runs: 2 to 4 s each on 4 vCPUs (AMD EPYC), summing to 26 s.", "Its runs, timed or not, include those on the perfect crystal, and any on an element, but not those behind its hull of competing phases."]}}